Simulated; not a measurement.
{"formula": "C6H6CdN10O2S", "space_group": "P-1", "property": "Bader charges", "method": {"name": "r²SCAN+rVV10, with Bader's analysis of the density", "program": "our DFT code", "known_error": "In our tests on over 100 crystals, our DFT code's and VASP's mean charges of an element differed by 0.01 e in the median, and by about 0.3 e at most, in perchlorates, where our DFT code's match a calculation with all the electrons."}, "notes": ["Sites are numbered by element in the order of the structure's list, and are given only where an element's atoms differ by 0.05 e or more.", "A Bader charge is not an oxidation state: in a salt it's usually smaller, and in an alloy it also counts how the atoms share the space.", "Our own script averages the atoms' charges, and gives any maximum of the density on a bond between two like atoms of a non-metal or metalloid to those atoms.", "The remaining notes are on the crystal's structure and ground state.", "r²SCAN makes azides too stable beside N₂. So an azide can seem stable though the real one would release energy by giving off N₂.", "The gap in r²SCAN+rVV10 is typically 20 to 30% too narrow, by our tests."], "values": {"mean_charges_e": {"Cd": 1.31, "C": 0.62, "O": -1.35, "N": -0.7, "H": 0.16, "S": 3.71}, "charges_of_unlike_sites_e": {"C1": 0.33, "C2": 1.06, "C3": 0.47, "C4": 0.47, "C5": 0.3, "C6": 1.08, "N1": -1.29, "N2": -0.39, "N3": -1.48, "N4": -0.23, "N5": -0.12, "N6": -1.29, "N7": -1.47, "N8": -0.08, "N9": -0.23, "N10": -0.42, "H1": 0.16, "H2": 0.17, "H3": 0.12, "H4": 0.15, "H5": 0.19, "H6": 0.18}, "mean_basin_volumes_Å3": {"Cd": 15.3, "C": 10.3, "O": 19.0, "N": 14.0, "H": 5.8, "S": 4.5}}, "structure": {"cell": {"a": 6.535, "b": 9.841, "c": 10.751, "alpha": 64.88, "beta": 81.98, "gamma": 89.3}, "sites": [["Cd", "2i", 0.2335, 0.0103, 0.072], ["C", "2i", 0.0056, 0.3831, 0.183], ["C", "2i", 0.0976, 0.8569, 0.7485], ["C", "2i", 0.1493, 0.3125, 0.1312], ["C", "2i", 0.2521, 0.6728, 0.3368], ["C", "2i", 0.2792, 0.602, 0.4721], ["C", "2i", 0.3145, 0.8514, 0.3954], ["O", "2i", 0.4197, 0.5442, 0.7347], ["O", "2i", 0.4885, 0.1783, 0.364], ["N", "2i", 0.0834, 0.1642, 0.1745], ["N", "2i", 0.0784, 0.1486, 0.8793], ["N", "2i", 0.1518, 0.7256, 0.7401], ["N", "2i", 0.1659, 0.1895, 0.7628], ["N", "2i", 0.2438, 0.2298, 0.6489], ["N", "2i", 0.2734, 0.8266, 0.2913], ["N", "2i", 0.3192, 0.7174, 0.5091], ["N", "2i", 0.324, 0.6388, 0.0059], ["N", "2i", 0.3795, 0.758, 0.9858], ["N", "2i", 0.4354, 0.8829, 0.9632], ["H", "2i", -0.0053, 0.4979, 0.1684], ["H", "2i", 0.1954, 0.959, 0.6989], ["H", "2i", 0.222, 0.6238, 0.2681], ["H", "2i", 0.2935, 0.3605, 0.0646], ["H", "2i", 0.2774, 0.4849, 0.5439], ["H", "2i", 0.3449, 0.959, 0.3952], ["S", "2i", 0.3772, 0.6971, 0.6623]], "relaxed_in": "r²SCAN+rVV10", "starting_structure": "a measured one from the Crystallography Open Database"}, "ground_state": {"method": "r²SCAN+rVV10", "program": "our DFT code", "energy_above_hull_meV_per_atom": 405, "magnetic_order": "none"}, "notes_on_the_results": {"notes": ["The basins leave out 5% of the cell, where the density is under 0.001 electrons per bohr³."]}, "run_times": {"this_property": ["Our DFT code, r²SCAN+rVV10 single point with Bader charges (52 atoms, 72 k-points): 58 s on 16 vCPUs (AMD EPYC)."]}}